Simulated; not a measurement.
{"formula": "Sc4Te5S", "space_group": "C2/m", "property": "Seebeck coefficient against doping and temperature", "of": {"carriers": "electrons"}, "method": {"name": "Boltzmann equation at a constant relaxation time, on HSE06's bands with spin–orbit coupling, as our own script fitted them to its levels and r²SCAN's", "program": "The DFT code and BoltzTraP2 26.3.1", "known_error": "In our tests on five undoped semimetals at 300 K, it had the wrong sign in two, and missed the measured coefficients by 8 to 79 μV/K, while it gave another, Fe₂VAl, a false gap of about 1 eV. In later tests with the DFT code on ScAs and WSi₂, whose bands overlap by over 1 eV, it had the right signs, and missed their small coefficients by up to 7 μV/K. Our only test on a doped crystal whose bands overlap by over 0.1 eV in r²SCAN was Cu₃SbSe₄, which is really a semiconductor, and there it missed measured coefficients by up to 370 μV/K."}, "notes": ["BoltzTraP2 interpolated the bands from 757 k-points that symmetry leaves distinct, and misses further points near the edges by about 7 meV.", "Each mass is that of one parabolic band with as many electrons and the same conductivity or Seebeck coefficient. Those are of the electrons alone, and count the undoped crystal's own among them.", "The values without an axis are for grains of all orientations side by side. In so low a symmetry the axes are the conductivity's principal ones, which are found anew at each doping and temperature.", "While one sign of carrier conducts, the coefficient depends on how the relaxation time changes with energy, and not on its length. The second set of values has scattering in proportion to the density of states, which in doped crystals missed measurements by more, nearly always falling short, and sometimes had the wrong sign. Among undoped semimetals it had the measured sign in CoSi, NbP, NbAs, TaAs and ScAs, but on r²SCAN's bands not in Fe₂VAl.", "Doping only moves the Fermi level in the static crystal's bands, which is crude at 10²¹ per cm³. Phonon drag and polarons are left out, and whether the crystal can be so doped or so heated isn't calculated."], "caution": "Some of these results are doubtful; see the notes after them.", "structure": {"cell": {"a": 17.528, "b": 3.977, "c": 8.124, "beta": 102.8}, "sites": [["Sc", "4i", 0.1618, 0, 0.5834], ["Sc", "4i", 0.4986, 0, 0.2582], ["Te", "2a", 0, 0, 0], ["Te", "4i", 0.3338, 0, 0.6741], ["Te", "4i", 0.3352, 0, 0.1658], ["S", "2c", 0, 0, 0.5]], "relaxed_in": "r²SCAN+rVV10", "starting_structure": "a calculated one from the Alexandria database"}, "values": {"seebeck_coefficient_microvolt_per_K": null}, "ground_state": {"method": "r²SCAN+rVV10", "program": "dft", "energy_above_hull_meV_per_atom": 108, "magnetic_order": "none"}, "notes_on_the_results": {"notes": ["The fit to HSE06's levels misses by more than our check allows. So the figures are only a guide, and aren't counted as this crystal's values.", "The bands are r²SCAN's, corrected by a fit to HSE06's own levels at 60 k-points. Near the edges the fit misses a point that is left out of it by about 42 meV, on average.", "The bands have an overlap of 0.41 eV, against an overlap of 0.61 eV in r²SCAN with spin–orbit coupling. A narrow gap or an overlap can change much with the method, and these results with it. HSE06 was made self-consistent on a thin k-mesh, which can widen a narrow gap by about 0.05 eV.", "Within 0.3 eV of their bottom, the conduction bands have minima at the zone-boundary point k = (1, 0, 0) (one valley). Here k is in the reciprocal axes of the conventional cell. Near the valence band's top the fit misses one of HSE06's own levels by 113 meV. Near the conduction band's bottom the fit misses one of HSE06's own levels by 34 meV, so a valley there may be only the fit's, and the electrons' masses and coefficients may be well off. Valleys with a barrier of under 15 meV between them count as one.", "If the real crystal has a gap, even HSE06 may leave it too narrow or closed, since the structure was relaxed without one, which can move the bonds that set it.", "The undoped crystal's own electrons and holes change the coefficient by 10 μV/K or more up to 10²⁰ per cm³ at 300 K, up to 10²⁰ at 600 K and up to 10²⁰ at 900 K, and the second set's often at heavier doping and lower temperature too. Those values, of which some even have their sign reversed, hang on the overlap, and on giving electrons and holes the same relaxation time.", "The undoped values hang on the overlap, and the coefficient above all on the assumption that electrons and holes have the same relaxation time. At 300, 600 and 900 K the two sets disagree even in its sign, so the bands alone don't settle it.", "The highest power factor is sought among the dopings of 10¹⁷ to 10²¹ per cm³ that give the coefficient the carriers' own sign, and leave the Fermi level within 0.5 eV of the overlap. At 600 and 900 K it is still rising at one of those limits. At 300, 600 and 900 K its coefficient is under 100 μV/K in size, so the carriers' own conduction of heat would leave a poor thermoelectric."]}, "run_times": {"this_property": ["r²SCAN single point (10 atoms, 36 k-points): 10 s on 4 vCPUs (Intel Xeon Platinum 8175M).", "r²SCAN single point (10 atoms, 405 k-points): 7 s on 16 vCPUs (AMD EPYC).", "r²SCAN single point with band energies (10 atoms, 160 k-points, bands at 239 k-points): 30 s on 16 vCPUs (Intel Xeon).", "r²SCAN single point with band energies, 2 runs (10 atoms, 160 k-points): 26 s (bands at 11 k-points) and 31 s (bands at 21 k-points) on 4 vCPUs (Intel Xeon).", "r²SCAN+SOC single point with band energies, 15 runs (10 atoms, 192 k-points): from 20 s (bands at 6 k-points) to 2.7 min (bands at 92 k-points) on 16 vCPUs, summing to 12 min.", "Gaussian-process model of a hybrid's correction to the bands, 5 runs: 2 to 3 s each on 4 vCPUs (AMD EPYC), summing to 12 s.", "HSE06+SOC single point with band energies, 4 runs (10 atoms, 15 k-points, light settings): from 64 s to 6.1 min (both of those: bands at 12 k-points) on 16 vCPUs, summing to 10 min.", "BoltzTraP2, band interpolation and Boltzmann transport (10 atoms, 10 bands, 757 irreducible k-points): 39 s on 4 vCPUs (AMD EPYC).", "BoltzTraP2, band interpolation and search for valleys (10 atoms, 10 bands, 757 irreducible k-points): 31 s on 4 vCPUs (AMD EPYC).", "Together these used 6.3 vCPU-hours."]}}